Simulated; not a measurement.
{"material": "amorphous SiO₂/largely crystalline HfO₂ with an oxide layer of B, at 10.9×10¹⁴ cations/cm²", "family": "thinner and thicker dipole layers between amorphous silica and largely crystalline hafnia", "design": {"dopant": "B", "codopant": null, "share": 50, "cations": 12}, "added_cations_1e14_per_cm2": {"B": 10.88}, "method": "Learned potentials made this structure. NEP89 quenched the two films, and PET-MAD relaxed them, and then, with every mass set to 25 u, melted the middle of the stack at 5000 K, held it at 3200 K for 4.5 ps, cooled it to 1400 K in 9 ps and then to 100 K, and relaxed it. r²SCAN at 500 eV (PAW, Γ point, dipole correction) then relaxed it for up to 12 steps, towards 0.12 eV/Å. Atoms tagged 0 stayed where the potentials put them, and those tagged 2 moved as one body. The undoped stacks' and crystalline oxides' values were calculated beforehand in the DFT code, with the same PAW files. A threshold shift is the vacuum step of a blank, which is the same stack with a layer of HfO₂, less this stack's. The blank's layer has as many cations as this one. What HSE06 adds to the blank is taken from a blank with eight. No cell was tested for whether bonds still join the silica to the hafnia.", "check_against_measurements": "At this dose the method failed its check. With La, Al and Y, mean shifts from the blank were 0.37 V off, where predicting no shift gives 0.29, though the three came out in the measured order. From the stack with no layer, which wasn't the check's zero, they were 0.20 V off. The measured values were interpolated or scaled from other doses, and the other elements and quantities are unchecked at this one. No measured shift was compared for B.", "limits": "There is no silicon channel, gate metal or fixed charge, and the layer was put at the interface by hand. The potentials have no explicit long-range electrostatics. PET-MAD's energies favour large dipoles more than r²SCAN's do, so it probably exaggerates differences between layers. The slab's free faces can set its gap. The melt's height is fixed by an assumed volume for each oxide, which the added thickness mostly repeats.", "note": "This is one small glass. Its step scatters from glass to glass by 0.6 to 1.2 V, depending on the layer, so only the mean of many is a prediction. A state's shares are as the DFT code divides it among the atoms, and another division would give other shares.", "zero_of_the_shifts": "The blank only adds HfO₂ to HfO₂, which should shift nothing, yet its vacuum step lies 0.41 ± 0.05 V from that of the stack with no layer, for an unknown cause. So the zero of these shifts is unsure by about that much, and those from the blank were mostly more negative than the measured ones. This layer's mean shift is negative from the blank and positive from the stack with no layer, so the calculation doesn't show which way it moves a threshold.", "threshold_shift_of_all_cells_V": {"mean": -0.184, "standard_error": 0.105, "cells": 127, "mean_from_the_stack_with_no_layer": 0.22}, "r2SCAN": {"vacuum_step_hafnia_less_silica_eV": -0.701, "slab_gap_eV": 4.174, "highest_filled_state_shares": {"O": 0.95, "Si": 0.0, "Hf": 0.02, "B": 0.03}, "lowest_empty_state_shares": {"O": 0.41, "Si": 0.0, "Hf": 0.59, "B": 0.0}, "threshold_shift_V": -1.13, "largest_force_left_eV_per_angstrom": 0.079, "dopants": {"B": {"effective_coordination_number": 2.98, "oxygen_bond_angstrom": 1.372, "share_of_its_oxygens_on_Si": 0.28, "share_of_its_oxygens_on_Hf": 0.52}}, "Si_O_Si_bridges": 43, "oxygens_on_one_Si": 10, "O_O_bonds": 0}, "structure_from_the_learned_potentials": {"cell_angstrom": [10.5, 10.5, 30.0], "elements": "O Si O Si O O O Si Si Si Si O O O O O O O Si O O O O O O O O Si Si O O O Si Si Si Si O O O O O Si O Si Si O O Si O O O Si Si Si O O Si O O O O O O O O O O Si Si O O Si O O O Hf Hf O O O O Hf Hf O O Hf O O O Hf Hf O Hf O O O O O O Hf Hf Hf O Hf Hf O O O O O O O O O Hf Hf Hf O O O O Hf Hf O O O Hf O O Hf O Hf Hf O Hf O O O O Hf O O O O O B O O O B O O O O O B B B O O B B B O B O O B B O O O B O", "tags": "000111001000100001110011001000101100001100001110000111111100111110111110122111221122221221111121112222111211111111122221222222111121212122122222111111111111111111111111111111", "positions_angstrom": [[5.39, 8.342, 5.94], [2.246, 3.444, 6.024], [2.34, 6.485, 8.008], [2.271, 9.047, 11.569], [9.086, 5.067, 10.727], [5.628, 9.184, 13.123], [1.194, 2.421, 5.306], [0.856, 8.887, 6.522], [8.944, 4.012, 9.522], [4.861, 2.137, 6.638], [2.404, 6.354, 6.379], [0.125, 1.775, 7.631], [9.576, 9.567, 10.442], [1.341, 10.381, 6.085], [5.27, 7.155, 8.256], [6.27, 3.005, 6.65], [5.158, 4.375, 8.499], [3.574, 3.814, 10.356], [1.792, 1.45, 11.298], [2.605, 9.403, 15.046], [3.773, 2.955, 5.731], [7.704, 4.504, 8.534], [8.917, 10.384, 12.912], [3.79, 6.761, 14.471], [3.962, 6.274, 6.01], [1.108, 8.76, 8.12], [2.443, 8.178, 10.211], [6.443, 4.4, 7.503], [5.823, 9.786, 6.554], [7.312, 9.922, 5.965], [7.268, 0.261, 10.355], [1.628, 7.661, 5.784], [2.642, 7.934, 14.28], [8.594, 6.942, 13.138], [0.986, 2.712, 8.611], [5.941, 8.342, 9.111], [6.418, 5.698, 6.511], [5.719, 9.681, 8.182], [2.716, 0.11, 11.39], [0.773, 9.095, 12.201], [4.353, 1.982, 8.19], [0.433, 1.247, 6.128], [5.031, 0.62, 6.08], [8.786, 10.09, 6.517], [10.106, 10.129, 11.848], [5.377, 8.346, 10.638], [3.073, 8.293, 12.728], [1.553, 7.498, 9.021], [9.752, 8.802, 6.254], [9.444, 0.815, 5.666], [1.853, 4.984, 5.689], [2.704, 4.171, 11.7], [10.481, 5.858, 11.065], [5.942, 7.899, 12.088], [0.268, 1.107, 11.717], [2.302, 2.676, 12.225], [7.292, 1.818, 10.821], [5.857, 2.498, 10.42], [0.121, 3.906, 9.258], [8.699, 10.322, 8.133], [7.554, 8.301, 9.3], [7.533, 7.709, 12.153], [5.245, 6.554, 12.594], [0.323, 6.762, 9.758], [1.738, 1.862, 9.74], [2.088, 3.343, 7.623], [1.343, 5.027, 11.426], [8.267, 9.745, 9.55], [4.691, 3.106, 9.398], [8.483, 2.538, 9.988], [7.797, 5.646, 15.974], [5.295, 6.881, 6.654], [0.57, 9.668, 18.854], [7.764, 0.516, 24.69], [7.436, 9.266, 22.876], [10.188, 7.259, 15.841], [7.166, 0.548, 18.903], [3.126, 9.035, 19.284], [10.204, 0.521, 24.639], [4.907, 9.272, 22.68], [7.436, 0.863, 17.023], [3.524, 3.295, 17.714], [1.073, 4.016, 23.165], [2.513, 4.015, 24.692], [4.954, 7.52, 24.638], [8.909, 5.766, 24.265], [8.932, 7.236, 20.402], [7.764, 4.016, 24.694], [2.186, 2.266, 22.877], [10.117, 2.52, 20.571], [7.258, 7.701, 19.272], [4.704, 4.758, 18.41], [7.259, 3.796, 19.459], [3.106, 2.456, 19.503], [2.514, 0.515, 24.691], [8.92, 4.263, 20.521], [6.974, 3.75, 14.735], [0.646, 0.568, 20.965], [7.436, 2.267, 22.878], [3.658, 5.765, 24.266], [3.659, 9.264, 24.265], [6.323, 4.017, 23.166], [5.943, 9.424, 18.876], [10.389, 5.75, 20.476], [10.061, 9.001, 20.544], [2.186, 9.266, 22.877], [0.894, 7.52, 20.999], [3.528, 0.422, 20.821], [9.238, 1.741, 14.362], [8.358, 9.563, 19.646], [8.305, 2.014, 19.777], [6.002, 3.821, 20.991], [6.161, 7.758, 20.936], [0.899, 3.992, 21.072], [4.749, 2.145, 20.646], [1.072, 0.516, 23.166], [8.91, 2.266, 24.267], [10.204, 4.021, 24.635], [10.158, 2.273, 22.681], [0.434, 2.024, 18.765], [7.764, 7.516, 24.691], [1.073, 7.516, 23.163], [8.909, 9.266, 24.266], [2.513, 7.514, 24.689], [10.157, 9.275, 22.68], [10.157, 5.775, 22.68], [4.824, 9.315, 20.538], [10.405, 1.914, 16.416], [6.054, 0.501, 20.984], [2.063, 0.532, 19.41], [2.186, 5.765, 22.877], [6.529, 2.268, 15.954], [6.323, 7.516, 23.165], [2.084, 1.251, 17.382], [6.322, 0.515, 23.165], [3.362, 6.666, 18.862], [7.436, 5.765, 22.879], [10.204, 7.521, 24.636], [1.921, 4.202, 17.149], [3.658, 2.265, 24.267], [4.908, 2.272, 22.683], [4.954, 4.02, 24.638], [4.954, 0.518, 24.637], [4.907, 5.775, 22.682], [0.466, 5.31, 18.678], [2.738, 7.86, 18.619], [9.815, 7.984, 17.686], [4.663, 2.53, 16.326], [3.516, 4.984, 12.842], [5.908, 10.204, 13.824], [7.811, 5.658, 18.43], [9.985, 6.711, 12.338], [8.873, 7.782, 14.47], [0.84, 0.526, 14.711], [7.38, 3.698, 17.326], [0.811, 4.986, 17.395], [0.802, 1.766, 17.446], [4.163, 6.102, 13.309], [5.649, 6.93, 18.329], [7.766, 1.909, 12.407], [8.654, 1.214, 13.218], [7.565, 4.946, 14.754], [10.333, 1.362, 15.156], [0.048, 5.403, 16.353], [0.534, 8.753, 17.73], [5.823, 2.181, 18.938], [6.145, 0.716, 14.494], [7.671, 5.048, 17.2], [4.595, 6.134, 18.526], [0.542, 9.389, 16.346], [1.226, 7.303, 14.598], [1.699, 7.864, 17.76], [1.392, 9.966, 15.421], [7.952, 5.523, 13.587]]}, "structure_after_r2SCAN": {"cell_angstrom": [10.5, 10.5, 30.0], "elements": "O Si O Si O O O Si Si Si Si O O O O O O O Si O O O O O O O O Si Si O O O Si Si Si Si O O O O O Si O Si Si O O Si O O O Si Si Si O O Si O O O O O O O O O O Si Si O O Si O O O Hf Hf O O O O Hf Hf O O Hf O O O Hf Hf O Hf O O O O O O Hf Hf Hf O Hf Hf O O O O O O O O O Hf Hf Hf O O O O Hf Hf O O O Hf O O Hf O Hf Hf O Hf O O O O Hf O O O O O B O O O B O O O O O B B B O O B B B O B O O B B O O O B O", "tags": "000111001000100001110011001000101100001100001110000111111100111110111110122111221122221221111121112222111211111111122221222222111121212122122222111111111111111111111111111111", "positions_angstrom": [[5.39, 8.342, 5.94], [2.246, 3.444, 6.024], [2.34, 6.485, 8.008], [2.238, 8.977, 11.594], [9.077, 5.025, 10.712], [5.631, 8.932, 13.151], [1.194, 2.421, 5.306], [0.856, 8.887, 6.522], [8.939, 3.982, 9.506], [4.861, 2.137, 6.638], [2.404, 6.354, 6.379], [0.125, 1.775, 7.631], [9.588, 9.469, 10.405], [1.341, 10.381, 6.085], [5.27, 7.155, 8.256], [6.27, 3.005, 6.65], [5.158, 4.375, 8.499], [3.575, 3.757, 10.372], [1.749, 1.374, 11.284], [2.442, 9.211, 15.062], [3.773, 2.955, 5.731], [7.704, 4.504, 8.534], [8.827, 10.271, 12.822], [3.768, 6.656, 14.467], [3.962, 6.274, 6.01], [1.108, 8.76, 8.12], [2.442, 8.147, 10.216], [6.443, 4.4, 7.503], [5.823, 9.786, 6.554], [7.312, 9.922, 5.965], [7.271, 0.213, 10.318], [1.628, 7.661, 5.784], [2.559, 7.764, 14.275], [8.556, 6.741, 13.078], [0.986, 2.712, 8.611], [5.941, 8.342, 9.111], [6.418, 5.698, 6.511], [5.719, 9.681, 8.182], [2.68, 0.039, 11.399], [0.738, 9.012, 12.212], [4.353, 1.982, 8.19], [0.433, 1.247, 6.128], [5.031, 0.62, 6.08], [8.786, 10.09, 6.517], [10.073, 10.034, 11.827], [5.373, 8.29, 10.634], [3.018, 8.184, 12.74], [1.553, 7.498, 9.021], [9.752, 8.802, 6.254], [9.444, 0.815, 5.666], [1.853, 4.984, 5.689], [2.675, 4.082, 11.708], [10.488, 5.798, 11.034], [5.914, 7.713, 12.048], [0.225, 1.015, 11.685], [2.257, 2.591, 12.213], [7.293, 1.775, 10.764], [5.869, 2.468, 10.374], [0.121, 3.906, 9.258], [8.699, 10.322, 8.133], [7.551, 8.27, 9.264], [7.493, 7.471, 12.069], [5.167, 6.393, 12.535], [0.33, 6.731, 9.744], [1.714, 1.829, 9.734], [2.088, 3.343, 7.623], [1.342, 4.959, 11.391], [8.278, 9.699, 9.531], [4.695, 3.096, 9.395], [8.488, 2.496, 9.937], [7.726, 5.394, 15.881], [5.295, 6.881, 6.654], [0.376, 9.336, 18.759], [7.533, 0.156, 24.56], [7.205, 8.906, 22.746], [10.099, 6.962, 15.758], [6.953, 0.222, 18.732], [2.926, 8.698, 19.128], [9.974, 0.161, 24.509], [4.677, 8.912, 22.55], [7.231, 0.592, 16.863], [3.381, 2.941, 17.591], [0.843, 3.656, 23.035], [2.282, 3.654, 24.562], [4.724, 7.16, 24.508], [8.679, 5.406, 24.135], [8.708, 6.916, 20.292], [7.533, 3.656, 24.564], [1.956, 1.906, 22.747], [9.875, 2.177, 20.462], [7.062, 7.386, 19.125], [4.531, 4.436, 18.266], [7.037, 3.475, 19.328], [2.931, 2.115, 19.375], [2.283, 0.155, 24.561], [8.694, 3.923, 20.389], [6.818, 3.573, 14.602], [0.434, 0.215, 20.855], [7.205, 1.907, 22.748], [3.428, 5.405, 24.136], [3.429, 8.904, 24.135], [6.093, 3.657, 23.036], [5.721, 9.109, 18.734], [10.16, 5.406, 20.343], [9.84, 8.662, 20.426], [1.955, 8.906, 22.747], [0.672, 7.172, 20.856], [3.327, 0.074, 20.704], [9.099, 1.584, 14.326], [8.159, 9.242, 19.476], [8.086, 1.69, 19.611], [5.799, 3.461, 20.866], [5.945, 7.413, 20.784], [0.659, 3.642, 20.943], [4.553, 1.793, 20.522], [0.842, 0.156, 23.036], [8.679, 1.906, 24.137], [9.974, 3.661, 24.505], [9.928, 1.913, 22.551], [0.269, 1.69, 18.7], [7.534, 7.156, 24.561], [0.843, 7.156, 23.033], [8.678, 8.906, 24.136], [2.283, 7.154, 24.559], [9.927, 8.915, 22.55], [9.927, 5.415, 22.55], [4.62, 8.969, 20.4], [10.226, 1.688, 16.376], [5.849, 0.154, 20.843], [1.865, 0.197, 19.315], [1.955, 5.404, 22.747], [6.387, 2.06, 15.818], [6.093, 7.156, 23.035], [1.892, 0.918, 17.279], [6.092, 0.155, 23.035], [3.178, 6.343, 18.648], [7.206, 5.405, 22.749], [9.974, 7.161, 24.506], [1.771, 3.852, 17.071], [3.428, 1.905, 24.137], [4.678, 1.912, 22.553], [4.723, 3.66, 24.508], [4.724, 0.157, 24.507], [4.677, 5.414, 22.552], [0.262, 4.961, 18.551], [2.538, 7.537, 18.449], [9.606, 7.665, 17.585], [4.516, 2.236, 16.156], [3.454, 4.848, 12.894], [5.886, 10.03, 13.716], [7.642, 5.365, 18.331], [9.98, 6.624, 12.315], [8.78, 7.581, 14.417], [0.65, 0.293, 14.67], [7.217, 3.432, 17.193], [0.661, 4.647, 17.282], [0.632, 1.474, 17.382], [4.114, 5.971, 13.313], [5.469, 6.622, 18.14], [7.74, 1.843, 12.34], [8.562, 1.095, 13.156], [7.496, 4.72, 14.646], [10.17, 1.152, 15.118], [-0.056, 5.088, 16.215], [0.317, 8.451, 17.634], [5.606, 1.864, 18.789], [6.096, 0.62, 14.253], [7.533, 4.779, 17.092], [4.42, 5.818, 18.34], [0.326, 9.123, 16.265], [1.166, 7.055, 14.524], [1.479, 7.544, 17.606], [1.2, 9.736, 15.392], [7.974, 5.286, 13.498]]}, "run_times": ["melt and quench of 2 cells with the learned potential PET-MAD, 64 runs (174 atoms): 2,327 to 4,877 s each on 4 vCPUs (AMD EPYC, Intel Xeon).", "r²SCAN relaxation, 128 runs (174 atoms): 106 to 581 s each on 16 vCPUs (AMD EPYC, Intel Xeon).", "HSE06 single point, 4 runs (174 atoms): 406 to 969 s each on 16 vCPUs (AMD EPYC, Intel Xeon)."]}